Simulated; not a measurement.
{"formula": "In2Te2Se", "space_group": "Cc", "property": "point defect", "of": {"defect": "interstitial H"}, "method": {"name": "DD-RSH-CAM supercell at one k-point, with the atoms held where r²SCAN+rVV10 left them after a search in PBEsol, and corrected for its size", "program": "VASP 6.6.1, with our DFT code for the band gap and the permittivities, and pydefect 0.10.1 for the correction", "known_error": "Hydrogen's levels were 0.13 eV from measured ones on average in eight semiconductors."}, "notes": ["Charges from +1 to −3 were calculated, in a supercell of 50 atoms whose images lie 12.2 Å apart. There, at one mean-value k-point, away from Γ, VASP relaxed 17 defect structures with PBEsol, and then, with r²SCAN+rVV10, the best at each charge that the defect held. A relaxation stops, often at its first step in the second functional, once it is predicted to gain under 4 meV more in the first or 8 meV in the second, and that gain is counted. One that runs out of steps may have up to 50 meV left. The size correction (after Kumagai and Oba) uses a static permittivity of 10.8 to 15.1 by axis.", "VASP then ran DD-RSH-CAM on four of the defect's structures and on the perfect cell, with the atoms held. Those are the states that were stable in r²SCAN or might become so, and the hybrid hasn't tested any other charge. The valence-band top is the perfect cell's highest level, moved by r²SCAN's step from its k-point to the true top, and the gap of 1.9 eV is DD-RSH-CAM's by our DFT code. These values leave out spin–orbit coupling, which narrows the ground state's gap by 0.17 eV. DD-RSH-CAM's share of exact exchange falls from 100% at short range to 12% at long range, which is the inverse of the crystal's electronic permittivity, and is half way between at 0.4 Å.", "Only its likeliest places were calculated, so a lower one may have been missed. Only the nearest neighbours are listed, so longer bonds may be left out.", "The remaining notes are on the crystal's structure and ground state.", "The gap in r²SCAN+rVV10 is typically 20 to 30% too narrow, by our tests.", "With spin–orbit coupling a gap in r²SCAN+rVV10 is usually too narrow, so it needn't be nearer the real one than the gap without."], "values": {"host_band_gap_eV": 1.94, "stable_charges": [1, -1], "transition_levels": [{"charges": "+1/-1", "above_valence_band_eV": 1.61, "below_conduction_band_eV": 0.33}]}, "structure": {"cell": {"a": 7.445, "b": 12.829, "c": 7.536, "beta": 109.44}, "sites": [["In", "4a", 0, 0.0895, 0], ["In", "4a", 0.046, 0.2575, 0.5094], ["Te", "4a", 0.1494, 0.2773, 0.9034], ["Te", "4a", 0.1939, 0.076, 0.3937], ["Se", "4a", 0.1397, 0.4185, 0.3629]], "relaxed_in": "r²SCAN+rVV10", "starting_structure": "a calculated one, made by putting other elements into a structure from the Materials Project or the Crystallography Open Database and relaxing it with the learned potential PET-OMat"}, "ground_state": {"method": "r²SCAN+rVV10", "program": "our DFT code", "energy_above_hull_meV_per_atom": 11, "magnetic_order": "none"}, "notes_on_the_results": {"notes": ["As the Fermi level rises through the gap, the defect's charge goes from +1 to −1. (+1/−1) lies 1.61 eV above the valence-band top and 0.33 eV below the conduction-band bottom. It takes more than one electron at once (negative U), and there the charge 0 lies 0.30 eV higher.", "Counting from the valence-band top, the study from r²SCAN+rVV10's energies, in HSE06's gap of 1.7 eV, has (+1/−1) at 1.32 eV. That puts (+1/−1) 0.36 eV below HSE06's conduction-band bottom.", "At a charge of +1, it has 1 Se at 1.53 Å. At a charge of −1, it has 2 In at 1.90 to 2.01 Å."]}, "run_times": {"this_property": ["Our DFT code, r²SCAN DFPT permittivity and Born charges with their ground state (10 atoms, 84 k-points, 288-point k-mesh for the density and further k-points of its own for the field's response): 2.4 min on 16 vCPUs (AMD EPYC).", "Our DFT code, RPA@r²SCAN dielectric matrix at one q-point with its ground state (10 atoms, 3 k-points, 1,416 empty bands, 150 eV screening cutoff): 56 s on 16 vCPUs (AMD EPYC).", "Our DFT code, DD-RSH-CAM single point (10 atoms, 60 k-points): 2.7 min on 32 vCPUs (AMD EPYC).", "Our DFT code, DD-RSH-CAM's screened stand-in single point with band energies (10 atoms, 60 k-points, bands at 3 k-points): 4.4 min on 32 vCPUs (Intel Xeon).", "Our DFT code, r²SCAN single point, 2 runs (10 atoms): 18 s (3×3×3 k-mesh) and 29 s (5×5×5 k-mesh) on 4 vCPUs.", "Our DFT code, r²SCAN single point with band energies, 3 runs (10 atoms): from 8 s (3×3×3 k-mesh, bands at 5 k-points) to 52 s (3×3×3 k-mesh, bands at 76 k-points) on 4 vCPUs, summing to 79 s.", "Our DFT code, HSE06 single point with band energies (10 atoms, 60 k-points, bands at 3 k-points): 2.7 min on 32 vCPUs (Intel Xeon).", "Our DFT code, r²SCAN DFPT Γ-point phonons, permittivity and Born charges with their ground state (10 atoms, 84 k-points, 135-point k-mesh for the density and further k-points of its own for the field's response): 7.0 min on 4 vCPUs (AMD EPYC).", "pydefect, finite-size charge corrections, 22 runs: 2 to 3 s each on 4 vCPUs (AMD EPYC), summing to 56 s.", "Its runs, timed or not, include those on the perfect crystal, and the semilocal search for the defect's structures."]}}